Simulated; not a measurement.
{"formula": "Ca2Pd4AlSi3", "space_group": "P-4m2", "property": "electric field gradients and quadrupole couplings", "method": {"name": "r²SCAN", "program": "our DFT code", "known_error": "In our tests on 74 crystals, 83 quadrupole couplings of various elements lay typically 10% from the measured ones, and within 25% four times in five, though small ones can be far off."}, "notes": ["The gradients are for atoms at rest. Vzz is the tensor's principal value of largest size. A coupling is the size of eQVzz/h, for the isotope's tabulated quadrupole moment Q (Stone, IAEA, INDC(NDS)-0833, 2021). A site's number counts its element's sites in the structure's order."], "caution": "Some of these results are doubtful; see the notes after them.", "values": {"sites": {"Ca": {"Vzz_1e21_V_per_m2": 1.07, "asymmetry": 0.47, "isotope": "43Ca", "quadrupole_coupling_size_MHz": 1.05, "highest_NQR_line_MHz": 0.22}, "Pd1": {"Vzz_1e21_V_per_m2": 3.37, "asymmetry": 0.0, "isotope": "105Pd", "quadrupole_coupling_size_MHz": 53.8, "highest_NQR_line_MHz": 16.1}, "Pd2": {"Vzz_1e21_V_per_m2": 3.91, "asymmetry": 0.0, "isotope": "105Pd", "quadrupole_coupling_size_MHz": 62.4, "highest_NQR_line_MHz": 18.7}, "Pd3": {"Vzz_1e21_V_per_m2": 5.75, "asymmetry": 0.35, "isotope": "105Pd", "quadrupole_coupling_size_MHz": 91.7, "highest_NQR_line_MHz": 26.9}, "Al": {"Vzz_1e21_V_per_m2": -1.2, "asymmetry": 0.0, "Vzz_axis": "along c", "isotope": "27Al", "quadrupole_coupling_size_MHz": 4.24, "highest_NQR_line_MHz": 1.27}, "Si1": {"Vzz_1e21_V_per_m2": -1.72, "asymmetry": 0.0}, "Si2": {"Vzz_1e21_V_per_m2": -0.72, "asymmetry": 0.48}}}, "structure": {"cell": {"a": 4.169, "c": 10.179}, "sites": [["Ca", "2g", 0, 0.5, 0.248], ["Pd", "1a", 0, 0, 0], ["Pd", "1b", 0.5, 0.5, 0], ["Pd", "2g", 0, 0.5, 0.6363], ["Al", "1c", 0.5, 0.5, 0.5], ["Si", "1d", 0, 0, 0.5], ["Si", "2g", 0, 0.5, 0.8735]], "relaxed_in": "r²SCAN", "starting_structure": "a calculated one from the Alexandria database"}, "ground_state": {"method": "r²SCAN", "program": "our DFT code", "energy_above_hull_meV_per_atom": 44, "magnetic_order": "none"}, "notes_on_the_results": {"notes": ["By Löwdin's projections, Al's p orbital along the axis of Vzz holds 0.84 electrons, and the two across it 0.69 each on average. These counts move charge from anions to cations, so they compare only between sites with like neighbours, and to about 0.03 electron. In our tests an imbalance of under 0.2 electron followed the gradient poorly.", "The gradient at Pd1, Pd2 and Pd3 is what is left of large parts that cancel. In our repeats of gradients over 0.3 × 10²¹ V/m² that passed our other checks, our DFT code's and VASP's sizes differed by over a quarter at 3 of 36 sites of Pd and 12 of 55 of Pt.", "At Ca, Pd1, Pd2, Pd3, Si1 and Si2, a coarser mesh of k-points may change the gradient by up to a quarter, or by 0.04 × 10²¹ V/m² where it is small."]}, "run_times": {"this_property": ["Our DFT code, r²SCAN single point with electric field gradients (10 atoms, 2,250 k-points): 22 s on 16 vCPUs (AMD EPYC).", "Our DFT code, r²SCAN single point with electric field gradients (10 atoms, 1,024 k-points): 38 s on 4 vCPUs (AMD EPYC).", "Our DFT code, r²SCAN single point (10 atoms, 486 k-points): 27 s on 4 vCPUs (AMD EPYC).", "Together these used 10 vCPU-minutes."]}}